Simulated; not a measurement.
{"formula": "K3SbS4", "space_group": "Cmc2_1", "property": "relaxed structure and ground state", "method": {"name": "rev-vdW-DF2", "program": "VASP 6.6.1", "in_general": "The crystal is relaxed with density functional theory in VASP, a plane-wave PAW code, using rev-vdW-DF2, a nonlocal van der Waals functional, with spin. DFT starts from a learned potential's guess (PET-MAD or PET-OMat) where that lies near the starting structure, and from the starting structure too where the guess goes far. A few collinear magnetic orders are tried wherever a moment survives, and the relaxation keeps the starting symmetry unless such an order lowers it. All this is at 0 K, for perfectly ordered crystals, without zero-point energy, spin–orbit coupling or a Hubbard U. VASP gives the energies, forces and stresses, and our own optimiser moves the atoms and the cell, with the stress corrected for the finite cutoff."}, "values": {"volume_Å3_per_atom": 28.57, "density_g_per_cm3": 2.67, "formation_energy_eV_per_atom": -0.955, "band_gap_eV": 2.05, "least_direct_gap_eV": 2.05, "magnetic_order": "none"}, "structure": {"cell": {"a": 10.62, "b": 11.239, "c": 7.661}, "sites": [["K", "4a", 0, 0.2042, 0], ["K", "8b", 0.2245, 0.4711, 0.009], ["Sb", "4a", 0, 0.2547, 0.5008], ["S", "4a", 0, 0.0682, 0.3531], ["S", "4a", 0, 0.4123, 0.2933], ["S", "8b", 0.1821, 0.2697, 0.679]], "relaxed_in": "rev-vdW-DF2", "starting_structure": "a measured one from the Crystallography Open Database", "before_relaxation": {"space_group": "Cmc2_1", "cell": {"a": 10.712, "b": 11.289, "c": 7.705}, "sites": [["K", "4a", 0, 0.2007, 0], ["K", "8b", 0.2232, 0.4699, 0.0078], ["Sb", "4a", 0, 0.2547, 0.4996], ["S", "4a", 0, 0.071, 0.3553], ["S", "4a", 0, 0.4091, 0.2957], ["S", "8b", 0.1778, 0.2692, 0.6748]]}}, "measured": ["Measured at an unlisted temperature: a = 10.712 Å, b = 11.289 Å and c = 7.705 Å (Bensch and Dürichen, Zeitschrift für Kristallographie - New Crystal Structures 212, 95, 1997; COD 8103946). The relaxed volume is 1.9% smaller. In the measured cell, the relaxed fractional coordinates put every atom within 0.06 Å of its measured place."], "notes_on_the_results": {"notes": ["Relaxed K₃SbS₄: space group Cmc2_1, 16 atoms in the primitive cell, 28.57 Å³ per atom, 2.67 g/cm³", "Neighbours: K1 has 7 S (5 at 3.11 to 3.26 and 2 at 3.66 Å). K2 has 6 S at 3.16 to 3.42 Å [1 more S at 4.09 Å]. Sb has 4 S (2 at 2.37 and 2 at 2.38 Å) [SbS₄ tetrahedron]. S1 has 1 Sb at 2.38 Å and 4 K (1 at 3.11, 2 at 3.19 and 1 at 3.26 Å). S2 has 1 Sb at 2.38 Å and 5 K (2 at 3.18, 1 at 3.24 and 2 at 3.30 Å). S3 has 1 Sb at 2.37 Å and 5 K at 3.16 to 3.66 Å. The shortest K–K distance is 3.83 Å and K–Sb 3.87 Å.", "Formation energy: −0.955 eV per atom, from bcc K (space group Im-3m), rhombohedral Sb (space group R-3m) and orthorhombic S₈ (space group Fddd).", "Magnetism: no moments survive from a start with parallel spins.", "Band gap (rev-vdW-DF2): 2.05 eV, direct, at Γ."]}, "run_times": {"this_calculation": ["VASP, rev-vdW-DF2 single point, 2 runs (16 atoms): 76 s (48 k-points) and 84 s (16 k-points, spin-polarised, light settings) on 32 vCPUs.", "The learned potential PET-OMat, finite-difference Hessian to precondition DFT's relaxation (16 atoms): 9 s on 4 vCPUs (Intel Xeon).", "VASP, rev-vdW-DF2 relaxation (16 atoms, 16 k-points, 6 steps): 12 min on 32 vCPUs (Intel Xeon).", "VASP, rev-vdW-DF2 single point with band energies (16 atoms, 3×3×3 k-mesh, bands at 37 k-points): 3.0 min on 32 vCPUs (Intel Xeon).", "Together these used 9.6 vCPU-hours."]}}